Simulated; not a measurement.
{"formula": "KNdSiS4", "space_group": "P2_1", "property": "electronic permittivity and Born charges", "method": {"name": "HSE06 perturbation theory, with the ions held, on the structure from r²SCAN+rVV10", "program": "our DFT code", "known_error": "In our tests of HSE06 on 19 crystals without moments, the electronic permittivity was typically 2% from the measured one, and at worst 35% too low, but no tested crystal had 4f in the core."}, "notes": ["The indices and the reflectance, at normal incidence, hold well below the gap and above the vibrations, and the polarisability is by Clausius and Mossotti's relation. A single permittivity is a mean over directions, and the single index and the reflectance follow from the mean electronic permittivity. The principal indices are listed lowest first, and the birefringence is their spread.", "Tensors have x along a and y in the plane of a and b, and a Born tensor is that of the atom at its site's listed position, with a row for each direction of the field. An element's sites are numbered in the structure's order.", "The structure's stability wasn't tested in HSE06.", "The remaining notes are on the crystal's structure and ground state.", "Nd is calculated as trivalent, with its 4f electrons held in the core, so their moment and levels are left out. Its PAW file is pslibrary's, regenerated with an added f projector that was set by agreement with VASP.", "The gap in r²SCAN+rVV10 is usually too narrow, but the 4f levels that are left out, above all Pr's and Tb's, can really lie inside a wide gap, and make the real one narrower still."], "caution": "Some of these results are doubtful; see the notes after them.", "values": {"electronic_permittivity": 4.27, "refractive_index": 2.07, "principal_refractive_indices": [1.919, 2.109, 2.16], "birefringence": 0.241, "reflectance_below_the_gap": 0.121, "electronic_polarisability_Å3_per_formula_unit": 21.8, "electronic_permittivity_tensor": [[4.67, 0, -0.05], [0, 4.45, 0], [-0.05, 0, 3.69]], "born_charges_e": [{"site": "K", "mean": 1.36, "tensor": [[1.16, -0.01, -0.02], [0, 1.2, 0.01], [-0.08, -0.02, 1.72]]}, {"site": "Nd", "mean": 3.42, "tensor": [[4.34, -0.03, -0.12], [0.04, 3.62, -0.01], [0.11, 0.14, 2.29]]}, {"site": "Si", "mean": 2.29, "tensor": [[2.95, 0.08, -0.01], [0.06, 2.38, 0.32], [-0.38, 0.03, 1.55]]}, {"site": "S1", "mean": -1.73, "tensor": [[-2.4, 0.05, 0.19], [0.07, -1.06, 0.02], [0.32, 0.06, -1.74]]}, {"site": "S2", "mean": -1.83, "tensor": [[-2.22, 0.29, -0.23], [0.28, -1.82, -0.29], [-0.15, -0.15, -1.44]]}, {"site": "S3", "mean": -1.78, "tensor": [[-1.92, -0.07, 0.18], [-0.08, -2.25, 0.23], [0.12, 0.17, -1.16]]}, {"site": "S4", "mean": -1.73, "tensor": [[-1.9, 0, 0.02], [0, -2.06, 0.18], [0.06, 0.08, -1.22]]}]}, "structure": {"cell": {"a": 6.491, "b": 6.612, "c": 8.554, "beta": 107.76}, "sites": [["K", "2a", 0.2244, 0, 0.433], ["Nd", "2a", 0.2708, 0.0147, 0.9488], ["Si", "2a", 0.2849, 0.487, 0.1857], ["S", "2a", 0.0904, 0.4865, 0.3411], ["S", "2a", 0.0971, 0.4497, 0.9353], ["S", "2a", 0.4817, 0.7502, 0.2187], ["S", "2a", 0.4829, 0.75, 0.7674]], "relaxed_in": "r²SCAN+rVV10", "starting_structure": "a calculated one from the Open Quantum Materials Database"}, "ground_state": {"method": "r²SCAN+rVV10", "program": "our DFT code", "energy_above_hull_meV_per_atom": 0, "magnetic_order_without_4f_moments": "none"}, "notes_on_the_results": {"notes": ["The field's k-mesh was a little too coarse. So HSE06's response is corrected by two thirds of the change that r²SCAN shows from that mesh to a converged one, since HSE06's electronic permittivity changed by about that share in our tests. Uncorrected, the mean electronic permittivity is 4.19."]}, "run_times": {"this_property": ["Our DFT code, HSE06 single point (14 atoms, 12 k-points): 54 s on 16 vCPUs (Intel Xeon).", "Our DFT code, HSE06 DFPT permittivity and Born charges with their ground state (14 atoms, 12 k-points): 8.4 min on 16 vCPUs (Intel Xeon).", "Our DFT code, r²SCAN DFPT permittivity and Born charges with their ground state, 2 runs (14 atoms): 31 s (12 k-points) and 86 s (24 k-points, 32-point k-mesh for the field's response in a reduced basis, 6×6×6 k-mesh for the sum of the electric susceptibility) on 16 vCPUs (AMD EPYC).", "Together these used 3.0 vCPU-hours."]}}